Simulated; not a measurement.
{"formula": "NaYSnCl6", "space_group": "P-31c", "property": "refractive index and optical absorption", "method": {"name": "r²SCAN+rVV10 by independent particles, moved to HSE06's gap, without excitons, local fields, phonons or spin–orbit coupling", "program": "dft", "known_error": "In our tests on 54 crystals with direct gaps over 1.2 eV, it missed the refractive index measured below the gap by 3% on average, while Abbe numbers were about a quarter too high, and absorption near the edge was often only half the measured."}, "notes": ["The onsets rest on HSE06's gap, which is too narrow in such halides, and leave out excitons, which lower a real edge and so take back part of that error. In our tests on five, that gap lay from 1.5 eV under the measured edge of absorption to 0.3 above it.", "The remaining notes are on the crystal's structure and ground state.", "The gap of a halide in r²SCAN+rVV10 is typically 25 to 35% too narrow, by our tests."], "caution": "Some of these results are doubtful; see the notes after them.", "values": {"refractive_index_at_long_wavelengths": 1.88, "electronic_permittivity": 3.55, "refractive_index_at_589_nm": 1.94, "refractive_index_at_589_nm_by_polarisation": {"across c": 1.95, "along c": 1.93}, "birefringence_at_long_wavelengths": 0.017, "birefringence_at_589_nm": 0.016, "abbe_number": 20, "onset_of_direct_absorption_at_1_per_μm_eV": 4.41, "onset_above_band_gap_eV": 0.29, "onset_of_direct_absorption_at_10_per_μm_eV": 4.57, "direct_absorption_at_589_nm_per_μm": 0, "efficiency_of_an_ideal_solar_cell_0.5_μm_thick_by_direct_absorption_percent": 0.0}, "structure": {"cell": {"a": 6.87, "c": 12.113}, "sites": [["Na", "2c", "1/3", "2/3", 0.25], ["Y", "2d", "2/3", "1/3", 0.25], ["Sn", "2b", 0, 0, 0], ["Cl", "12i", 0.012, 0.3539, 0.6269]], "relaxed_in": "r²SCAN+rVV10", "starting_structure": "a calculated one from the Alexandria database"}, "ground_state": {"method": "r²SCAN+rVV10", "program": "dft", "energy_above_hull_meV_per_atom": 31, "magnetic_order": "none"}, "notes_on_the_results": {"notes": ["Every transition is moved up by 0.62 eV, which makes the least direct gap 4.40 eV, as in HSE06. The band gap in HSE06 is 4.12 eV, and without phonons nothing is absorbed between the two.", "The transition across r²SCAN+rVV10's least direct gap, at Γ, is allowed: its Kane energy 2|p|²/m is 3.52 eV, as a mean over polarisations (3.8 across c and 3.0 along c). That is summed over the 3 transitions within about 0.03 eV of the lowest.", "The polarisations' onsets lie close together: their spread, from where one reaches 1 per μm to where all do, is 0.01 eV.", "Up to 11 eV, the mean ε₂, smoothed by 0.1 eV, has peaks of 5.1 at 4.8 eV, 4.9 at 6.8 eV, 2.2 at 8.8 eV and 2.9 at 9.7 eV.", "Spin–orbit coupling, which is left out, narrows the least direct gap by 0.23 eV, and may move the onsets by as much."]}, "run_times": {"this_property": ["HSE06 single point with band energies (18 atoms, 12 k-points, bands at 4 k-points): 46 s on 16 vCPUs (Intel Xeon).", "r²SCAN+rVV10 single point with independent-particle optics (18 atoms, 48 k-points, 175 bands, k·p interpolation between the k-points): 2.0 min on 4 vCPUs (Intel Xeon).", "r²SCAN+rVV10 single point with independent-particle optics (18 atoms, 48 k-points, 1 k-point for the optics, 54 empty bands): 53 s on 4 vCPUs (Intel Xeon).", "Together these used 24 vCPU-minutes."]}}